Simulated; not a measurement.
{"series": "Capture at the (-2/-3) level of v_In in crystalline InGaZnO₄, with Ga and Zn ordered in rows, alone and with a neighbouring defect", "what_changes": "the neighbour", "about": "These values are gathered from the members' own records, and the series may have further members that aren't given here. A pair of members is compared in the methods that have both. The methods disagree on it if two put it in opposite orders, each by more than any stated margin, and it's otherwise too close to tell if one is within that margin. Signs are counted likewise. A percentage is null where the mean size is within the margin. Agreement between methods doesn't show that they're right.", "quantities": [{"quantity": "the level above the valence band, in eV", "methods_and_checks": ["DFT, in supercells of 120 to 224 sites, with the screened hybrid HSE06, r²SCAN with 1/ε∞ of exact exchange (DD-r²SCAN), the middle-range hybrid HISS and plain r²SCAN. Each has its own band edges and its own curves, along the line between the two charges' minima. A small v is a vacancy. HSE06's levels passed their lab check, missing 55 measured ones, mostly in Si, Ge and GaN, by 0.13 eV on average (10% of the gap), while HISS's and r²SCAN's failed it. HSE06's differences within a host missed by 0.14 eV, nearly their own mean size, its only three in oxides were about 0.4 eV too shallow, and no gate oxide or silicon nitride was checked."], "members": [{"member": "v_In", "note": "It lies on site 2 of In's 2 kinds (6 O at a mean 2.19 Å in the crystal). Its own record has further notes.", "HSE06": 1.47, "DD-r²SCAN": 2.15, "HISS": 2.06, "r²SCAN": 0.71}, {"member": "Li_Zn–v_In", "note": "It lies on site 2 of In's 2 kinds (6 O at a mean 2.19 Å in the crystal). -2 is never the stable charge. Its own record has further notes.", "HSE06": 1.45, "DD-r²SCAN": 2.13, "HISS": 2.03}, {"member": "N_O–v_In", "note": "-2 is never the stable charge. Its own record has further notes.", "HSE06": 2.02, "DD-r²SCAN": 2.62, "HISS": 2.55, "r²SCAN": 1.27}, {"member": "Mg_Zn–v_In", "note": "It lies on site 2 of In's 2 kinds (6 O at a mean 2.19 Å in the crystal). Its own record has further notes. The search for starts, in HSE06 or r²SCAN, met a state well under its own lowest Mg_Zn–v_In(-2), at this charge or another, in which the host had rearranged further or another defect had formed. That state wasn't taken as a start.", "HSE06": 1.54, "DD-r²SCAN": 2.17, "HISS": 2.13, "r²SCAN": 0.66}, {"member": "Al_Ga–v_In", "note": "It lies on site 2 of In's 2 kinds (6 O at a mean 2.19 Å in the crystal). Its own record has further notes.", "HSE06": 1.5, "DD-r²SCAN": 2.19, "HISS": 2.09, "r²SCAN": 0.72}, {"member": "Zn_Ga–v_In", "note": "It lies on site 2 of In's 2 kinds (6 O at a mean 2.19 Å in the crystal). -2 is never the stable charge. Its own record has further notes.", "HSE06": 1.49, "DD-r²SCAN": 2.17, "HISS": 2.07, "r²SCAN": 0.76}]}, {"quantity": "the mean of the two charges' relaxation energies, in eV", "methods_and_checks": ["DFT, in supercells of 120 to 224 sites, with the screened hybrid HSE06, r²SCAN with 1/ε∞ of exact exchange (DD-r²SCAN), the middle-range hybrid HISS and plain r²SCAN. Each has its own band edges and its own curves, along the line between the two charges' minima. A small v is a vacancy. These missed their lab check: 20 in HSE06, mostly in GaN, were too large by 0.17 eV on average (53% of their mean), as an offset and not a factor, though changes within a host were good to 28%."], "members": [{"member": "v_In", "note": "It lies on site 2 of In's 2 kinds (6 O at a mean 2.19 Å in the crystal). Its own record has further notes. r²SCAN's rests on an extended curve.", "HSE06": 1.06, "DD-r²SCAN": 1.24, "HISS": 1.32, "r²SCAN": 0.37}, {"member": "Li_Zn–v_In", "note": "It lies on site 2 of In's 2 kinds (6 O at a mean 2.19 Å in the crystal). -2 is never the stable charge. Its own record has further notes. HSE06's and r²SCAN's rest on an extended curve.", "HSE06": 1.12, "DD-r²SCAN": 1.24, "HISS": 1.32, "r²SCAN": 0.43}, {"member": "N_O–v_In", "note": "-2 is never the stable charge. Its own record has further notes.", "HSE06": 0.95, "DD-r²SCAN": 1.08, "HISS": 1.21, "r²SCAN": 0.66}, {"member": "Mg_Zn–v_In", "note": "It lies on site 2 of In's 2 kinds (6 O at a mean 2.19 Å in the crystal). Its own record has further notes. r²SCAN's rests on an extended curve.", "HSE06": 1.11, "DD-r²SCAN": 1.29, "HISS": 1.37, "r²SCAN": 0.39}, {"member": "Al_Ga–v_In", "note": "It lies on site 2 of In's 2 kinds (6 O at a mean 2.19 Å in the crystal). Its own record has further notes.", "HSE06": 1.06, "DD-r²SCAN": 1.24, "HISS": 1.33, "r²SCAN": 0.37}, {"member": "Zn_Ga–v_In", "note": "It lies on site 2 of In's 2 kinds (6 O at a mean 2.19 Å in the crystal). -2 is never the stable charge. Its own record has further notes.", "HSE06": 1.02, "DD-r²SCAN": 1.22, "HISS": 1.31, "r²SCAN": 0.37}], "agreement": {"margin": 0.03, "all methods": {"on_each_member's_sign": {"agree": 6, "disagree": 0}, "on_each_pair's_order": {"agree": 0, "disagree": 6, "too_close_to_tell": 9}}, "DD-r²SCAN against HSE06": {"on_each_member's_sign": {"agree": 6, "disagree": 0}, "on_each_pair's_order": {"agree": 8, "disagree": 0, "too_close_to_tell": 7}, "mean_difference": 0.165, "mean_absolute_difference_as_percent_of_the_mean_size": 15.7, "mean_absolute_difference_in_changes_between_members_as_percent_of_their_mean_size": 49.1}, "HISS against HSE06": {"on_each_member's_sign": {"agree": 6, "disagree": 0}, "on_each_pair's_order": {"agree": 8, "disagree": 0, "too_close_to_tell": 7}, "mean_difference": 0.257, "mean_absolute_difference_as_percent_of_the_mean_size": 24.4, "mean_absolute_difference_in_changes_between_members_as_percent_of_their_mean_size": 42.9}, "r²SCAN against HSE06": {"on_each_member's_sign": {"agree": 6, "disagree": 0}, "on_each_pair's_order": {"agree": 3, "disagree": 5, "too_close_to_tell": 7}, "mean_difference": -0.622, "mean_absolute_difference_as_percent_of_the_mean_size": 59.0, "mean_absolute_difference_in_changes_between_members_as_percent_of_their_mean_size": 202.7}}}, {"quantity": "the classical barrier to capturing an electron, in eV, where the level is in the gap and the curves give one under 2.5", "methods_and_checks": ["DFT, in supercells of 120 to 224 sites, with the screened hybrid HSE06, r²SCAN with 1/ε∞ of exact exchange (DD-r²SCAN), the middle-range hybrid HISS and plain r²SCAN. Each has its own band edges and its own curves, along the line between the two charges' minima. A small v is a vacancy. These missed their lab check: half of 16 in HSE06 were 0.12 to 2.3 eV where the measured activation energy is under 0.09, so a high one doesn't show that the real capture is slow."], "members": [{"member": "v_In", "note": "It lies on site 2 of In's 2 kinds (6 O at a mean 2.19 Å in the crystal). Its own record has further notes.", "HSE06": 0.02, "DD-r²SCAN": 0.07, "HISS": 0.06}, {"member": "Li_Zn–v_In", "note": "It lies on site 2 of In's 2 kinds (6 O at a mean 2.19 Å in the crystal). -2 is never the stable charge. Its own record has further notes. HSE06's and r²SCAN's rest on an extended curve.", "HSE06": 0.02, "DD-r²SCAN": 0.08, "HISS": 0.07}, {"member": "N_O–v_In", "note": "-2 is never the stable charge. Its own record has further notes.", "HSE06": 0.0, "DD-r²SCAN": 0.01, "HISS": 0.0, "r²SCAN": 0.01}, {"member": "Mg_Zn–v_In", "note": "It lies on site 2 of In's 2 kinds (6 O at a mean 2.19 Å in the crystal). Its own record has further notes.", "HSE06": 0.01, "DD-r²SCAN": 0.06, "HISS": 0.04}, {"member": "Al_Ga–v_In", "note": "It lies on site 2 of In's 2 kinds (6 O at a mean 2.19 Å in the crystal). Its own record has further notes.", "HSE06": 0.02, "DD-r²SCAN": 0.06, "HISS": 0.06}, {"member": "Zn_Ga–v_In", "note": "It lies on site 2 of In's 2 kinds (6 O at a mean 2.19 Å in the crystal). -2 is never the stable charge. Its own record has further notes. HSE06's, DD-r²SCAN's and r²SCAN's rest on an extended curve.", "HSE06": 0.03, "DD-r²SCAN": 0.07, "HISS": 0.07}]}, {"quantity": "the classical barrier to capturing a hole, in eV, where the level is in the gap and the curves give one under 2.5", "methods_and_checks": ["DFT, in supercells of 120 to 224 sites, with the screened hybrid HSE06, r²SCAN with 1/ε∞ of exact exchange (DD-r²SCAN), the middle-range hybrid HISS and plain r²SCAN. Each has its own band edges and its own curves, along the line between the two charges' minima. A small v is a vacancy. These missed their lab check: half of 16 in HSE06 were 0.12 to 2.3 eV where the measured activation energy is under 0.09, so a high one doesn't show that the real capture is slow."], "members": [{"member": "v_In", "note": "It lies on site 2 of In's 2 kinds (6 O at a mean 2.19 Å in the crystal). Its own record has further notes. HSE06's, DD-r²SCAN's, HISS's and r²SCAN's rest on an extended curve.", "HSE06": 0.06}, {"member": "Li_Zn–v_In", "note": "It lies on site 2 of In's 2 kinds (6 O at a mean 2.19 Å in the crystal). -2 is never the stable charge. Its own record has further notes. HSE06's, DD-r²SCAN's, HISS's and r²SCAN's rest on an extended curve.", "HSE06": 0.06, "r²SCAN": 0.06}, {"member": "N_O–v_In", "note": "-2 is never the stable charge. Its own record has further notes. HSE06's, DD-r²SCAN's, HISS's and r²SCAN's rest on an extended curve."}, {"member": "Mg_Zn–v_In", "note": "It lies on site 2 of In's 2 kinds (6 O at a mean 2.19 Å in the crystal). Its own record has further notes. HSE06's, DD-r²SCAN's, HISS's and r²SCAN's rest on an extended curve.", "HSE06": 0.06, "r²SCAN": 0.07}, {"member": "Al_Ga–v_In", "note": "It lies on site 2 of In's 2 kinds (6 O at a mean 2.19 Å in the crystal). Its own record has further notes. HSE06's, DD-r²SCAN's, HISS's and r²SCAN's rest on an extended curve.", "HSE06": 0.07}, {"member": "Zn_Ga–v_In", "note": "It lies on site 2 of In's 2 kinds (6 O at a mean 2.19 Å in the crystal). -2 is never the stable charge. Its own record has further notes. HSE06's, DD-r²SCAN's, HISS's and r²SCAN's rest on an extended curve.", "HSE06": 0.07}]}]}